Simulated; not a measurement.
{"formula": "Rb2YbNb2O7", "space_group": "I4/mmm", "property": "electric field gradients and quadrupole couplings", "method": {"name": "r²SCAN", "program": "dft", "known_error": "In our tests on 74 crystals, none a known magnet or with a U, 83 quadrupole couplings lay typically 10% from the measured ones, but small ones can be far off, and in four salts with nearly degenerate d orbitals Fe's Mössbauer splittings were mostly 1.6 to 3 times too large."}, "notes": ["The gradients are for atoms at rest. Vzz is the tensor's principal value of largest size. A coupling is the size of eQVzz/h, for the isotope's tabulated quadrupole moment Q (Stone, IAEA, INDC(NDS)-0833, 2021). A site's number counts its element's sites in the structure's order.", "Spin–orbit coupling is left out, which can move the gradients at and beside Yb. In our tests it moved some heavy elements' by next to nothing, and Bi's in Bi₂Se₃ by over half.", "The gradients are those of the magnetic state, whose order, uneven filling of the orbitals or slight distortion can give a site a gradient or an asymmetry that the structure's symmetry forbids. Where it makes a site's atoms differ, the largest is given. An NQR line leaves out the hyperfine field of that order, which would split it.", "The remaining notes are on the crystal's structure and ground state.", "r²SCAN binds trivalent Yb too weakly, by about 0.6 eV for each Yb atom beyond its usual error, and divalent YbCl₂ by 0.4, in our tests against measurement. It also puts Yb's filled 4f levels too high, which narrows the gap of a compound of divalent Yb or closes it.", "Without a U, r²SCAN can turn an insulating oxide or halide with moments into a metal.", "r²SCAN can give a metal moments that are too large, or that the real one lacks, and can choose the wrong order."], "caution": "Some of these results are doubtful; see the notes after them.", "structure": {"cell": {"a": 3.992, "c": 22.347}, "sites": [["Rb", "4e", 0, 0, 0.1917], ["Yb", "2a", 0, 0, 0], ["Nb", "4e", 0, 0, 0.4085], ["O", "2b", 0, 0, 0.5], ["O", "4e", 0, 0, 0.3255], ["O", "8g", 0, 0.5, 0.0802]], "relaxed_in": "r²SCAN", "starting_structure": "a calculated one from the Alexandria database"}, "values": {"sites": {"Rb": {"Vzz_1e21_V_per_m2": 3.14, "asymmetry": 0.0, "isotope": "87Rb", "quadrupole_coupling_size_MHz": 10.1, "highest_NQR_line_MHz": 5.07}, "Yb": {"Vzz_1e21_V_per_m2": null}, "Nb": {"Vzz_1e21_V_per_m2": -10.1, "asymmetry": 0.0, "Vzz_axis": "along c (towards a neighbouring O)", "isotope": "93Nb", "quadrupole_coupling_size_MHz": 77.9, "highest_NQR_line_MHz": 13.0}, "O1": {"Vzz_1e21_V_per_m2": -0.34, "asymmetry": 0.01, "isotope": "17O", "quadrupole_coupling_size_MHz": 0.212, "highest_NQR_line_MHz": 0.064}, "O2": {"Vzz_1e21_V_per_m2": -3.15, "asymmetry": 0.0, "isotope": "17O", "quadrupole_coupling_size_MHz": 1.95, "highest_NQR_line_MHz": 0.586}, "O3": {"Vzz_1e21_V_per_m2": -2.41, "asymmetry": 0.18, "isotope": "17O", "quadrupole_coupling_size_MHz": 1.49, "highest_NQR_line_MHz": 0.445}}}, "ground_state": {"method": "r²SCAN", "program": "dft", "energy_above_hull_meV_per_atom": 24, "magnetic_order": "ferromagnetic", "kind_of_order_is_decided_in_this_method": false}, "notes_on_the_results": {"notes": ["In 10²¹ V/m², Vzz comes out as +0.5 (asymmetry 0.07) at Yb. That isn't given as a value, since the f shell may be partly filled, and this calculation can't be relied on for which of its orbitals are filled.", "By Löwdin's projections, Nb's d orbitals hold 3.15 electrons, and dxy + dx²−y² − (dxz + dyz)/2 − dz² is −0.03, with z along the axis of Vzz. These counts move charge from anions to cations, so they compare only between sites with like neighbours, and to about 0.03 electron. A positive imbalance makes Vzz more positive, but uneven p orbitals, which aren't counted, often outweigh it.", "At Rb, O1, O2 and O3, a coarser mesh of k-points may change the gradient by up to a quarter, or by 0.04 × 10²¹ V/m² where it is small.", "The remaining notes are on the crystal's structure and ground state.", "Another structure of this formula, one built by analogy with a form of Rb₂LaNb₂O₇, in space group Cmcm, lies 19 meV per atom below the crystal.", "The magnetic order is undecided, since the lowest states are too close to rank with confidence.", "Spin–orbit coupling takes the ground state's density of states at the Fermi level from 0.46 to 0.63 per eV per atom. So large a change may come from a sharp peak, and is then unreliable.", "Spin–orbit coupling takes the ground state's largest spin moment from 0.28 to 0.18 μB."]}, "run_times": {"this_property": ["r²SCAN single point with electric field gradients, 2 runs (12 atoms, spin-polarised): 43 s (1,024 k-points) and 67 s (560 k-points) on 16 vCPUs.", "r²SCAN single point (12 atoms, 560 k-points, spin-polarised): 1.8 min on 16 vCPUs (Intel Xeon).", "Together these used 58 vCPU-minutes."]}}